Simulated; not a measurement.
{"material": "amorphous SrO on monolayer MoSe₂", "family": "amorphous insulators on monolayer channels", "design": {"channel": "MoSe2", "host": "Sr", "guest": null, "share": 0.4, "nitrogen": 0}, "what": "band alignment of amorphous SrO and monolayer MoSe₂, as the mean of 3 stacks", "method": "A stack is periodic, with one perfect trigonal prismatic sheet of 12 formula units between the two faces of a film of the insulator. The film was melted and quenched alone by the learned potential PET-MAD, with every mass set to 25 u, and four hydrogens on each face, which extra anions balance (two H₂O in an oxide). Restraints kept it within 21 Å, the anions apart, and each hydrogen on an anion near its face. That potential, with D3's dispersion, laid the sheet on the film and set the stack's height. Then r²SCAN+rVV10 relaxed its atoms for up to about eight steps at Γ, and r²SCAN at one other k-point lined up the sheet and the film's middle by the potentials at their atoms. The insulator's edges are medians over 5 cells of the glass alone, which PET-MAD quenched and r²SCAN relaxed. They are from PBE0 with 1/ε∞ of exact exchange, in one snapshot of PET-MAD's zero-point and 300 K vibrations. The sheet is cut from the 2H crystal, as r²SCAN+rVV10 relaxes that. Its edges are the free sheet's in HSE06, each moved as spin–orbit coupling moves r²SCAN's. The code is our DFT code, but for the crystal, the spin–orbit shifts and the glass's ε∞, which are VASP's. VASP is version 6.6.1, in our patched build r9 for the channel, and our patched build r10 for the permittivity. Stacks and cells of the glass are tested by their structures, with limits of our own, and those that fail are left out of the means. A stack fails if its film flew apart in the melt, if its film is polarised, if it holds a molecule of N₂, or if it partly crystallised. A cell of the glass fails for either of the last two reasons, and also counts as partly crystallised if neighbouring cations' bond-order vectors q₆ overlap by over 0.5 on average. One with a bond between two anions is also run in r²SCAN on 2×2×2 k-points, and fails unless it has a gap of at least 0.5 eV there. Any that fail several tests are counted under only one. The method's own check against measurements was made without these tests. A film counts as polarised if its ions' formal charges, such as −2 for O, add up to a dipole of over 15 e Å, or if its potential varies by over 1 eV with depth. That potential is r²SCAN's at the atoms, less the bulk glass's, averaged over each of six layers 3 Å deep, and without the part that the two surfaces share in the median of this design's films. PET-MAD gives forces in two ways, as the gradient of its energy and by a quicker direct prediction, which needn't agree with it. The glass alone was quenched with the gradient. The stacks, and the glasses in the method's own check against measurements, were quenched with the direct forces. The optical permittivity is from r²SCAN in VASP.", "check_against_measurements": {"summary": "This method failed its check, against 20 barriers for holes by photoemission on MoS₂ and WS₂ of one or more layers. A change of insulator was 1.31 eV off (root mean square), where 0.5 was allowed and predicting no change gives 1.28. The values were 1.0 eV off, and the worst, one each of TiO₂ and ZnO, 2.5 eV. Three changes of channel on silica were 0.95 eV off, against 0.57. Six conduction edges by internal photoemission were from 0.4 eV too low to 1.4 eV too high. These figures are from before hydrogen was tethered to the anions in the melt. The channel's gap, which the barrier for electrons subtracts, is unchecked, as are the density, the permittivity and the bonds.", "properties": {}}, "caveats": ["A stack has a gap if r²SCAN gives it over 0.3 eV at its one k-point. The others are averaged in, and the mean is unsound if they are the majority.", "By our own rule, a cell is partly crystallised if its cations' strongest Bragg peak is over half a perfect crystal's. Glassy ones have 0.15 to 0.4 of it, and some lie between.", "The hybrid's gaps of these glasses can miss those of real films by about 2 eV either way. Silica's is 9.9 eV against a measured 8.9 (Afanas'ev and Stesmans, 2000).", "The quick quench leaves defects in some films, such as molecules of water, or silicon with under four anions."], "caution": "Some of these results are doubtful; see the notes after them.", "percent_of_stacks_with_a_gap": null, "channel_gap_ev": 1.799, "values": {"electron_barrier_ev": null, "hole_barrier_ev": null, "insulator_gap_ev": 4.179, "density_g_cm3": 4.264, "optical_permittivity": 3.365}, "standard_errors_of_sampling": {"electron_barrier_ev": null, "hole_barrier_ev": null, "insulator_gap_ev": 0.145, "density_g_cm3": 0.027, "optical_permittivity": 0.013}, "standard_deviation_between_stacks_ev": null, "with_the_glass_edges_from": {"r2scan": {"electron_barrier_ev": null, "hole_barrier_ev": null}, "hse06": {"electron_barrier_ev": null, "hole_barrier_ev": null}, "dielectric_dependent_pbe0_at_rest": {"electron_barrier_ev": null, "hole_barrier_ev": null}}, "tests_of_the_structures": {"stacks": {"calculated": 15, "passed": 3, "partly_crystallised": 7, "polarised": 5}, "cells_of_the_glass": {"calculated": 6, "passed": 5, "partly_crystallised": 1}}, "estimate_for_four_sheets": {"how": "No such stack was calculated. Four free sheets' edges are placed by the potentials at their outermost sheet's atoms, in the monolayer's line-up. They are from a 6×6 k-mesh, which can widen the gap by about 0.1 eV.", "electron_barrier_ev": null, "hole_barrier_ev": null, "channel_gap_ev": 1.539}, "definitions": "The barrier for holes is the channel's valence edge less the insulator's, and that for electrons is the insulator's conduction edge less the channel's. By our own rule, the glass's valence edge passes over one filled level for every 20 anions, which in oxides usually puts it 0.2 to 0.7 eV under the highest, and with nitrogen can put it further. Its conduction edge passes over up to as many empty levels that are spread over fewer than ten atoms.", "notes_on_the_results": {"caveats": ["The barriers rest on the dipoles of the film's faces, which the potential and the assumed amount of hydrogen set, and the standard errors leave that out. The potential feels no long-range field, and nothing keeps a film unpolarised. So a stack's barriers are for the film's middle, between faces whose own can differ by up to 1 eV in the stacks that count. An insulator that is grown on a sheet may meet it quite differently, and its screening of the sheet's gap isn't included."], "why_null": "Most of this design's stacks have no gap, so charge can cross their interfaces and pin the line-up. The mean barriers are left null, as are those of each stack with no gap. Values of percent_of_stacks_with_a_gap, electron_barrier_ev, hole_barrier_ev and standard_deviation_between_stacks_ev that aren't known to be sound are left out."}, "run_times": ["r²SCAN and HSE06 on the channel in our DFT code, 2 runs (3 to 12 atoms): 10 to 58 s each on 16 vCPUs (AMD EPYC).", "melt and quench of the film with PET-MAD, 16 runs (132 atoms): 1,066 to 2,037 s each on 4 vCPUs (AMD EPYC, Intel Xeon).", "relaxation of the sheet on the film with PET-MAD and D3, 16 runs (168 atoms): 141 to 569 s each on 4 vCPUs (AMD EPYC, Intel Xeon).", "r²SCAN+rVV10 relaxation of the stack in our DFT code, 15 runs (168 atoms): 93 to 195 s each on 16 vCPUs (AMD EPYC, Intel Xeon).", "melt, quench and vibrations of the glass with PET-MAD, on its energy's gradient, 6 runs (100 atoms): 2,763 to 3,463 s each on 4 vCPUs (AMD EPYC).", "r²SCAN relaxation of the glass in our DFT code, 6 runs (100 atoms): 162 to 831 s each on 16 vCPUs (AMD EPYC, Intel Xeon).", "levels of the glass in our DFT code, once with HSE06 and twice with dielectric-dependent PBE0, 6 runs (100 atoms): 266 to 469 s each on 16 vCPUs (AMD EPYC, Intel Xeon).", "r²SCAN+rVV10 relaxation of the stack in our DFT code, with no result as it stopped with an error, 2 runs: 279 to 289 s each on 16 vCPUs (AMD EPYC, Intel Xeon)."]}